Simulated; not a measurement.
{"formula": "BaCuMgTe3", "space_group": "Cmcm", "property": "optical response and colour of a metal", "method": {"name": "r²SCAN+rVV10", "program": "dft", "known_error": "In our tests on 21 metals, its reflectance near 633 nm missed the measured one by 4 percentage points in the median, but by 19 to 28 in copper, TiN and AuAl₂, and in an earlier test by 38 in VN."}, "notes": ["The spectrum is that of independent particles, without local fields or spin–orbit coupling. The free electrons' damping isn't calculated, but taken as 0.1 eV. The transitions between bands are smeared by 0.1 eV, and their lifetimes, which would smooth peaks and dips, are left out.", "A reflectance is a flat surface's at normal incidence, and the colour is that of its mirror reflection in daylight. They and ε are means over polarisations. The film is free-standing and has that mean ε, and the sunlight is AM1.5G. The sphere is far smaller than the wavelength, and a value for a range is a mean over photon energy. The dip is the lowest clear local minimum from 390 to 750 nm, and its place is only rough.", "The lowest plasmon is taken as the first energy at which ε₁ rises through zero with an ε₂ under 2, or under 5 if that zero is sharp. The strongest peak of energy loss can lie far higher. Over 8 eV ε₁ often grazes zero, so the plasmon can be many eV wide, and another zero could have counted. Its energy hasn't been tested against measurement."], "values": {"unscreened_plasma_energy_of_free_electrons_eV": 2.08, "least_unscreened_plasma_energy_over_polarisations_eV": 1.53, "polarisation_of_plasmon_and_onset": "along a", "lowest_plasmon_eV": 13.33, "interband_onset_eV": null, "reflectance_percent": {"450 nm": 25, "550 nm": 19, "633 nm": 13, "650 nm": 12}, "permittivity_at_633_nm": {"ε1": 4.5, "ε2": 0.75}, "dip_in_reflectance": {"wavelength_nm": 690, "reflectance_percent": 10}, "interband_ε2": {"0.5 eV": 24, "0.75 eV": 13, "1 eV": 6.9, "1.25 eV": 5.3, "1.5 eV": 2.5, "2 eV": 0.64, "3 eV": 1.8, "5 eV": 10}, "colour_CIELAB": {"L*": 50, "a*": -4, "b*": -12, "C*": 13}, "sunlight_absorbed_by_an_opaque_piece_percent": 72, "daylight_through_a_10_nm_film_percent": 87, "width_of_hyperbolic_range_eV": 0.0, "absorption_of_a_small_sphere_in_water_um2_per_um3": {"400 to 700 nm": 2.4, "700 to 1350 nm": 15}, "mean_interband_ε2_from_800_to_2500_nm": 9.0}, "structure": {"cell": {"a": 4.405, "b": 13.838, "c": 11.382}, "sites": [["Ba", "4c", 0, 0.2469, 0.25], ["Cu", "4c", 0, 0.5431, 0.25], ["Mg", "4a", 0, 0, 0], ["Te", "4c", 0, 0.9457, 0.25], ["Te", "8f", 0, 0.3615, 0.5517]], "relaxed_in": "r²SCAN+rVV10", "starting_structure": "a calculated one from the Alexandria database"}, "ground_state": {"method": "r²SCAN+rVV10", "program": "dft", "energy_above_hull_meV_per_atom": 69, "magnetic_order": "none"}, "notes_on_the_results": {"notes": ["The free electrons' plasma energy is 2.08 eV (2.6 along a, 2.0 along b and 1.5 along c). The plasmon is given for light polarised along a, where the crystal conducts best. That polarisation's ε₁ first rises through zero at 1.44 eV, but with an ε₂ of 2.4 that is too damped to count as a plasmon. With such a loss a zero counts only if its width is under a fifth of its energy, and this one's width is 0.40 eV. The lowest zero that is sharp, or has little loss, is the plasmon at 13.33 eV. By axis, the lowest plasmons are: none under 8 eV (a zero at 1.44 eV is too damped) along a, 1.69 eV (a zero at 0.81 eV is too damped) along b and none under 8 eV (a zero at 0.20 eV is too damped) along c.", "Up to 8 eV, the mean ε₂ of the transitions between bands has a local peak of 12 at 4.4 eV. For light polarised along a, the ε₂ of the transitions between bands is already over 1 at 0.3 eV, the lowest energy that is looked at, so no onset is given. But it falls under 1 higher up. Counting only energies below 5 eV, it stays there longest from 2.04 eV, and that stretch ends at 2.46 eV. A clear window, in which it stays under 1 just above the plasmon, is looked for only where the plasmon lies under 5 eV.", "At 633 nm, depending on the polarisation, it reflects 14% along a, 9% along b and 17% along c, a contrast of 9 points by the unrounded values.", "Between 0.5 and 5 eV, a small sphere of it in water absorbs with its most prominent peak at 1.05 eV, where its cross-section for each volume is 18 μm² per μm³ and ε is −2.2 + 3.8i for the polarisation that absorbs most. By 5 eV that cross-section has risen further, to 40. The sphere's plasmon needs ε₁ near −3.5 and a small ε₂.", "From 5.64 eV to 6.20 eV, ε₁ is negative for one polarisation and positive for another, and that is the widest of several such stretches. But to count as hyperbolic it has to be larger in size than ε₂ in both, and no such range is 0.05 eV wide. Within that stretch it comes nearest at 5.86 eV, where ε is −0.95 + 9.3i along a, −0.69 + 7.9i along b and 0.90 + 9.2i along c."]}, "run_times": {"this_property": ["r²SCAN+rVV10 single point with independent-particle optics (12 atoms, 160 k-points, 40-point k-mesh for the optics, 192 bands, k·p interpolation between the k-points): 25 s on 16 vCPUs (AMD EPYC)."]}}